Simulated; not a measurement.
{"formula": "Ba2Mg", "space_group": "I4/mmm", "property": "electric field gradients and quadrupole couplings", "method": {"name": "r²SCAN", "program": "dft", "known_error": "In our tests on 74 crystals, 83 quadrupole couplings of various elements lay typically 10% from the measured ones, and within 25% four times in five, though small ones can be far off."}, "notes": ["The gradients are for atoms at rest. Vzz is the tensor's principal value of largest size. A coupling is the size of eQVzz/h, for the isotope's tabulated quadrupole moment Q (Stone, IAEA, INDC(NDS)-0833, 2021)."], "caution": "The crystal's structure or ground state is in some doubt; see the notes after the results.", "values": {"sites": {"Ba": {"Vzz_1e21_V_per_m2": 0.0}, "Mg": {"Vzz_1e21_V_per_m2": 0.31, "asymmetry": 0.0, "Vzz_axis": "along c", "isotope": "25Mg", "quadrupole_coupling_size_MHz": 1.48, "highest_NQR_line_MHz": 0.444}}}, "structure": {"cell": {"a": 4.412, "c": 15.615}, "sites": [["Ba", "4e", 0, 0, 0.365], ["Mg", "2a", 0, 0, 0]], "relaxed_in": "r²SCAN", "starting_structure": "a calculated one from the Alexandria database"}, "ground_state": {"method": "r²SCAN", "program": "dft", "energy_above_hull_meV_per_atom": 7, "magnetic_order": "none"}, "notes_on_the_results": {"notes": ["At Ba, Vzz is under 0.005 in size, and is counted as zero.", "The remaining notes are on the crystal's structure and ground state.", "No moments are counted, by the atomic spheres and the net moment, but the run that gives the ground state's energy is spin-polarised, which the real crystal may not be. Its spin density's absolute value adds up to 0.09 μB per atom. Other results here may be for a state without spin."]}, "run_times": {"this_property": ["r²SCAN single point with electric field gradients (3 atoms, 7,776 k-points): 9 s on 16 vCPUs (AMD EPYC).", "r²SCAN single point with electric field gradients (3 atoms, 2,700 k-points): 11 s on 4 vCPUs (AMD EPYC).", "Together these used 3.1 vCPU-minutes."]}}